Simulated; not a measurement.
{"material": "amorphous Hf₀.₉La₀.₁O₁.₉₅ on GaN", "family": "amorphous insulators on GaN and silicon carbide", "design": {"channel": "GaN", "host": "Hf", "guest": "La", "share": 0.1, "nitrogen": 0}, "what": "one periodic stack of amorphous Hf₀.₉La₀.₁O₁.₉₅ and GaN(0001), with two interfaces", "formula": "Ga120Hf32La4H18N120O79", "method": "Quenched from the melt with the learned potential PET-MAD, and partly relaxed in r²SCAN with the channel's inner planes held. The barriers use this stack's line-up, HSE06 edges for the channel, and dielectric-dependent PBE0 edges for the vibrating glass. The channel is two mirrored halves, whose backs are capped with hydrogen and face each other across a gap.", "check_against_measurements": {"summary": "Barriers for holes were compared with 18 photoemission values from three groups, mostly of simple oxides on GaN. A change of insulator within one group's values was 0.63 eV off, against 1.03 eV for predicting no change, but among the metal oxides alone it was hardly better than predicting no change. Barriers for electrons failed the same check (1.6 eV off, no better than no change), and oxynitrides, the interface's own dipole and the other properties are unchecked.", "properties": {"barrier for holes": {"bar": "missed, with an error in a change of 0.63 eV, where 0.5 was allowed and predicting no change gives 1.03", "least_change_taken_as_resolved": "0.65 eV"}}, "failed": {"barrier for electrons": "an error in a change of 1.63 eV, against a bar of 0.50 and 1.60 for predicting no change"}}, "known_limit": "Against 12 measured cases on GaN and SiC, ten of this method's conduction edges were within about 0.8 eV, as often high as low. MgO's was about 3 eV too low, and that of an oxide of Al and Ti 1.5 eV too high. So a change in the barrier for electrons between insulators was no better than predicting none.", "caveats": ["By our own rule, a cell is partly crystallised if its cations' strongest Bragg peak is over half a perfect crystal's. Glassy ones have 0.15 to 0.4 of it, and some lie between.", "The hybrid's gaps of these glasses can miss those of real films by about 2 eV either way. Silica's is 9.9 eV against a measured 8.9 (Afanas'ev and Stesmans, 2000), and MgO's barriers on GaN are 2.3 eV for holes and 0.1 for electrons, against a measured 1.2 and 2.8 (Supardan and colleagues, 2019)."], "against_photoemission": "This very pair wasn't compared. In the check's HfO₂ on GaN, the barrier for holes is 0.31 eV above the median of 2 series of measurements (whose values span 1.3 eV). This design may miss by another amount.", "quench_ps": 14.1, "partly_crystallised": false, "strongest_bragg_peak_of_the_cations": 0.195, "barriers_ev": {"electrons": 1.681, "holes": 1.243}, "r2scan_gap_at_one_k_point_ev": 2.252, "largest_force_left_ev_angstrom": 0.03, "structure_from_learned_potential": {"lattice_angstrom": [[9.567, 5.524, 0.0], [-9.567, 5.524, 0.0], [0.0, 0.0, 45.619]], "sites_fractional": [["Ga", 0.0035, 0.5024, 0.6129], ["Ga", 0.1692, 0.8359, 0.6135], ["Ga", 0.9961, 0.9972, 0.6158], ["Ga", 0.166, 0.3349, 0.6152], ["Ga", 0.3326, 0.6666, 0.6163], ["Ga", 0.3297, 0.1634, 0.6179], ["Ga", 0.5024, 0.5034, 0.6178], ["Ga", 0.6661, 0.8362, 0.6139], ["Ga", 0.4992, 0.0032, 0.6122], ["Ga", 0.6663, 0.3333, 0.6186], ["Ga", 0.8387, 0.6662, 0.6146], ["Ga", 0.8369, 0.1695, 0.6122], ["N", 0.1696, 0.6694, 0.6001], ["N", 0.333, 0.0036, 0.6001], ["N", 0.1655, 0.1666, 0.6023], ["N", 0.3347, 0.4994, 0.6017], ["N", 0.4978, 0.8333, 0.6008], ["N", 0.498, 0.3327, 0.6039], ["N", 0.67, 0.6683, 0.6022], ["N", 0.8337, 0.0003, 0.6], ["N", 0.6683, 0.1708, 0.6007], ["N", 0.8317, 0.4967, 0.6013], ["N", 0.0013, 0.8348, 0.6007], ["N", 0.0036, 0.336, 0.5998], ["Ga", 0.1678, 0.6672, 0.5578], ["Ga", 0.3329, 0.0011, 0.5577], ["Ga", 0.167, 0.1667, 0.559], ["Ga", 0.3338, 0.4998, 0.5588], ["Ga", 0.4992, 0.8326, 0.558], ["Ga", 0.4996, 0.3331, 0.5599], ["Ga", 0.6667, 0.6662, 0.5587], ["Ga", 0.8338, 0.9997, 0.5577], ["Ga", 0.667, 0.1683, 0.558], ["Ga", 0.8322, 0.4987, 0.5584], ["Ga", 0.0, 0.8337, 0.558], ["Ga", 0.0012, 0.3339, 0.5574], ["N", 0.0, 0.5, 0.5441], ["N", 0.1667, 0.8333, 0.5441], ["N", 0.0, 0.0, 0.5441], ["N", 0.1667, 0.3333, 0.5441], ["N", 0.3333, 0.6667, 0.5441], ["N", 0.3333, 0.1667, 0.5441], ["N", 0.5, 0.5, 0.5441], ["N", 0.6667, 0.8333, 0.5441], ["N", 0.5, 0.0, 0.5441], ["N", 0.6667, 0.3333, 0.5441], ["N", 0.8333, 0.6667, 0.5441], ["N", 0.8333, 0.1667, 0.5441], ["Ga", 0.0, 0.5, 0.5012], ["Ga", 0.1667, 0.8333, 0.5012], ["Ga", 0.0, 0.0, 0.5012], ["Ga", 0.1667, 0.3333, 0.5012], ["Ga", 0.3333, 0.6667, 0.5012], ["Ga", 0.3333, 0.1667, 0.5012], ["Ga", 0.5, 0.5, 0.5012], ["Ga", 0.6667, 0.8333, 0.5012], ["Ga", 0.5, 0.0, 0.5012], ["Ga", 0.6667, 0.3333, 0.5012], ["Ga", 0.8333, 0.6667, 0.5012], ["Ga", 0.8333, 0.1667, 0.5012], ["N", 0.1667, 0.6667, 0.4871], ["N", 0.3333, 1.0, 0.4871], ["N", 0.1667, 0.1667, 0.4871], ["N", 0.3333, 0.5, 0.4871], ["N", 0.5, 0.8333, 0.4871], ["N", 0.5, 0.3333, 0.4871], ["N", 0.6667, 0.6667, 0.4871], ["N", 0.8333, 1.0, 0.4871], ["N", 0.6667, 0.1667, 0.4871], ["N", 0.8333, 0.5, 0.4871], ["N", 0.0, 0.8333, 0.4871], ["N", 1.0, 0.3333, 0.4871], ["Ga", 0.1667, 0.6667, 0.4442], ["Ga", 0.3333, 1.0, 0.4442], ["Ga", 0.1667, 0.1667, 0.4442], ["Ga", 0.3333, 0.5, 0.4442], ["Ga", 0.5, 0.8333, 0.4442], ["Ga", 0.5, 0.3333, 0.4442], ["Ga", 0.6667, 0.6667, 0.4442], ["Ga", 0.8333, 1.0, 0.4442], ["Ga", 0.6667, 0.1667, 0.4442], ["Ga", 0.8333, 0.5, 0.4442], ["Ga", 0.0, 0.8333, 0.4442], ["Ga", 1.0, 0.3333, 0.4442], ["N", 0.0, 0.5, 0.4302], ["N", 0.1667, 0.8333, 0.4302], ["N", 0.0, 0.0, 0.4302], ["N", 0.1667, 0.3333, 0.4302], ["N", 0.3333, 0.6667, 0.4302], ["N", 0.3333, 0.1667, 0.4302], ["N", 0.5, 0.5, 0.4302], ["N", 0.6667, 0.8333, 0.4302], ["N", 0.5, 0.0, 0.4302], ["N", 0.6667, 0.3333, 0.4302], ["N", 0.8333, 0.6667, 0.4302], ["N", 0.8333, 0.1667, 0.4302], ["Ga", 0.0, 0.5, 0.3873], ["Ga", 0.1667, 0.8333, 0.3873], ["Ga", 0.0, 0.0, 0.3873], ["Ga", 0.1667, 0.3333, 0.3873], ["Ga", 0.3333, 0.6667, 0.3873], ["Ga", 0.3333, 0.1667, 0.3873], ["Ga", 0.5, 0.5, 0.3873], ["Ga", 0.6667, 0.8333, 0.3873], ["Ga", 0.5, 0.0, 0.3873], ["Ga", 0.6667, 0.3333, 0.3873], ["Ga", 0.8333, 0.6667, 0.3873], ["Ga", 0.8333, 0.1667, 0.3873], ["N", 0.1667, 0.6667, 0.3733], ["N", 0.3333, 1.0, 0.3733], ["N", 0.1667, 0.1667, 0.3733], ["N", 0.3333, 0.5, 0.3733], ["N", 0.5, 0.8333, 0.3733], ["N", 0.5, 0.3333, 0.3733], ["N", 0.6667, 0.6667, 0.3733], ["N", 0.8333, 1.0, 0.3733], ["N", 0.6667, 0.1667, 0.3733], ["N", 0.8333, 0.5, 0.3733], ["N", 0.0, 0.8333, 0.3733], ["N", 1.0, 0.3333, 0.3733], ["H", 0.3333, 1.0, 0.3509], ["H", 0.1667, 0.1667, 0.3509], ["H", 0.3333, 0.5, 0.3509], ["H", 0.5, 0.8333, 0.3509], ["H", 0.6667, 0.6667, 0.3509], ["H", 0.6667, 0.1667, 0.3509], ["H", 0.8333, 0.5, 0.3509], ["H", 0.0, 0.8333, 0.3509], ["H", 1.0, 0.3333, 0.3509], ["Ga", 0.9963, 0.4982, 0.9973], ["Ga", 0.1639, 0.832, 0.9997], ["Ga", 0.9952, 0.9933, 0.0022], ["Ga", 0.1641, 0.3336, 0.0028], ["Ga", 0.3301, 0.6631, 0.0026], ["Ga", 0.3333, 0.1636, 0.0005], ["Ga", 0.4983, 0.4981, 0.0013], ["Ga", 0.6655, 0.8309, 0.9995], ["Ga", 0.4989, 0.9998, 0.9999], ["Ga", 0.6629, 0.3297, 0.9993], ["Ga", 0.8333, 0.6663, 0.0002], ["Ga", 0.8307, 0.1611, 0.0015], ["N", 0.1615, 0.6626, 0.0133], ["N", 0.3321, 0.9975, 0.014], ["N", 0.1647, 0.1643, 0.014], ["N", 0.3323, 0.498, 0.0155], ["N", 0.4992, 0.8324, 0.0139], ["N", 0.498, 0.3311, 0.0139], ["N", 0.6655, 0.6653, 0.0142], ["N", 0.8297, 0.9947, 0.0147], ["N", 0.6639, 0.1638, 0.0145], ["N", 0.8311, 0.4979, 0.013], ["N", 0.9978, 0.8297, 0.0154], ["N", 0.9968, 0.3336, 0.014], ["Ga", 0.165, 0.6657, 0.0565], ["Ga", 0.3333, 0.9994, 0.0568], ["Ga", 0.1668, 0.1662, 0.0571], ["Ga", 0.3338, 0.4999, 0.0578], ["Ga", 0.5007, 0.8339, 0.0569], ["Ga", 0.5002, 0.333, 0.0569], ["Ga", 0.6671, 0.667, 0.0569], ["Ga", 0.8325, 0.999, 0.0573], ["Ga", 0.6659, 0.1663, 0.057], ["Ga", 0.8334, 0.4997, 0.0562], ["Ga", 0.9998, 0.8325, 0.0575], ["Ga", 0.9993, 0.3342, 0.0569], ["N", 0.0, 0.5, 0.071], ["N", 0.1667, 0.8333, 0.071], ["N", 0.0, 0.0, 0.071], ["N", 0.1667, 0.3333, 0.071], ["N", 0.3333, 0.6667, 0.071], ["N", 0.3333, 0.1667, 0.071], ["N", 0.5, 0.5, 0.071], ["N", 0.6667, 0.8333, 0.071], ["N", 0.5, 0.0, 0.071], ["N", 0.6667, 0.3333, 0.071], ["N", 0.8333, 0.6667, 0.071], ["N", 0.8333, 0.1667, 0.071], ["Ga", 0.0, 0.5, 0.1139], ["Ga", 0.1667, 0.8333, 0.1139], ["Ga", 0.0, 0.0, 0.1139], ["Ga", 0.1667, 0.3333, 0.1139], ["Ga", 0.3333, 0.6667, 0.1139], ["Ga", 0.3333, 0.1667, 0.1139], ["Ga", 0.5, 0.5, 0.1139], ["Ga", 0.6667, 0.8333, 0.1139], ["Ga", 0.5, 0.0, 0.1139], ["Ga", 0.6667, 0.3333, 0.1139], ["Ga", 0.8333, 0.6667, 0.1139], ["Ga", 0.8333, 0.1667, 0.1139], ["N", 0.1667, 0.6667, 0.1279], ["N", 0.3333, 1.0, 0.1279], ["N", 0.1667, 0.1667, 0.1279], ["N", 0.3333, 0.5, 0.1279], ["N", 0.5, 0.8333, 0.1279], ["N", 0.5, 0.3333, 0.1279], ["N", 0.6667, 0.6667, 0.1279], ["N", 0.8333, 1.0, 0.1279], ["N", 0.6667, 0.1667, 0.1279], ["N", 0.8333, 0.5, 0.1279], ["N", 0.0, 0.8333, 0.1279], ["N", 1.0, 0.3333, 0.1279], ["Ga", 0.1667, 0.6667, 0.1708], ["Ga", 0.3333, 1.0, 0.1708], ["Ga", 0.1667, 0.1667, 0.1708], ["Ga", 0.3333, 0.5, 0.1708], ["Ga", 0.5, 0.8333, 0.1708], ["Ga", 0.5, 0.3333, 0.1708], ["Ga", 0.6667, 0.6667, 0.1708], ["Ga", 0.8333, 1.0, 0.1708], ["Ga", 0.6667, 0.1667, 0.1708], ["Ga", 0.8333, 0.5, 0.1708], ["Ga", 0.0, 0.8333, 0.1708], ["Ga", 1.0, 0.3333, 0.1708], ["N", 0.0, 0.5, 0.1848], ["N", 0.1667, 0.8333, 0.1848], ["N", 0.0, 0.0, 0.1848], ["N", 0.1667, 0.3333, 0.1848], ["N", 0.3333, 0.6667, 0.1848], ["N", 0.3333, 0.1667, 0.1848], ["N", 0.5, 0.5, 0.1848], ["N", 0.6667, 0.8333, 0.1848], ["N", 0.5, 0.0, 0.1848], ["N", 0.6667, 0.3333, 0.1848], ["N", 0.8333, 0.6667, 0.1848], ["N", 0.8333, 0.1667, 0.1848], ["Ga", 0.0, 0.5, 0.2277], ["Ga", 0.1667, 0.8333, 0.2277], ["Ga", 0.0, 0.0, 0.2277], ["Ga", 0.1667, 0.3333, 0.2277], ["Ga", 0.3333, 0.6667, 0.2277], ["Ga", 0.3333, 0.1667, 0.2277], ["Ga", 0.5, 0.5, 0.2277], ["Ga", 0.6667, 0.8333, 0.2277], ["Ga", 0.5, 0.0, 0.2277], ["Ga", 0.6667, 0.3333, 0.2277], ["Ga", 0.8333, 0.6667, 0.2277], ["Ga", 0.8333, 0.1667, 0.2277], ["N", 0.1667, 0.6667, 0.2418], ["N", 0.3333, 1.0, 0.2418], ["N", 0.1667, 0.1667, 0.2418], ["N", 0.3333, 0.5, 0.2418], ["N", 0.5, 0.8333, 0.2418], ["N", 0.5, 0.3333, 0.2418], ["N", 0.6667, 0.6667, 0.2418], ["N", 0.8333, 1.0, 0.2418], ["N", 0.6667, 0.1667, 0.2418], ["N", 0.8333, 0.5, 0.2418], ["N", 0.0, 0.8333, 0.2418], ["N", 1.0, 0.3333, 0.2418], ["H", 0.3333, 1.0, 0.2641], ["H", 0.1667, 0.1667, 0.2641], ["H", 0.3333, 0.5, 0.2641], ["H", 0.5, 0.8333, 0.2641], ["H", 0.6667, 0.6667, 0.2641], ["H", 0.6667, 0.1667, 0.2641], ["H", 0.8333, 0.5, 0.2641], ["H", 0.0, 0.8333, 0.2641], ["H", 1.0, 0.3333, 0.2641], ["O", 0.4875, 0.9811, 0.9588], ["O", 0.8307, 0.7609, 0.9059], ["O", 0.4821, 0.9257, 0.7018], ["Hf", 0.0981, 0.4733, 0.8323], ["Hf", 0.5604, 0.5545, 0.7518], ["Hf", 0.058, 0.557, 0.9132], ["O", 0.0081, 0.8652, 0.7732], ["O", 0.4774, 0.1785, 0.7157], ["Hf", 0.5366, 0.838, 0.7345], ["O", 0.9013, 0.4745, 0.7012], ["O", 0.1297, 0.1992, 0.8208], ["O", 0.4053, 0.8495, 0.9015], ["Hf", 0.1103, 0.8473, 0.7381], ["Hf", 0.1775, 0.813, 0.8615], ["O", 0.3596, 0.7362, 0.7636], ["O", 0.9466, 0.754, 0.7103], ["O", 0.6624, 0.3375, 0.6589], ["Hf", 0.6106, 0.4227, 0.814], ["O", 0.2921, 0.1205, 0.6584], ["O", 0.323, 0.1552, 0.9594], ["O", 0.4918, 0.0235, 0.8038], ["O", 0.1178, 0.0255, 0.9102], ["O", 0.6593, 0.3079, 0.9596], ["O", 0.7284, 0.9478, 0.7116], ["Hf", 0.7998, 0.3207, 0.8728], ["O", 0.0225, 0.5082, 0.6533], ["O", 0.6831, 0.3937, 0.8541], ["Hf", 0.1638, 0.1602, 0.9426], ["Hf", 0.6655, 0.019, 0.6753], ["Hf", 0.321, 0.8571, 0.795], ["O", 0.5119, 0.5335, 0.6581], ["O", 0.1515, 0.3283, 0.6577], ["O", 0.8812, 0.0708, 0.7721], ["O", 0.1691, 0.4902, 0.7078], ["O", 0.1788, 0.3387, 0.9618], ["O", 0.83, 0.1542, 0.9617], ["Hf", 0.0083, 0.8379, 0.9331], ["Hf", 0.0223, 0.6684, 0.6794], ["Hf", 0.3473, 0.5169, 0.6818], ["O", 0.4992, 0.0196, 0.6529], ["O", 0.9959, 0.193, 0.7071], ["O", 0.8337, 0.6873, 0.9598], ["Hf", 0.4768, 0.8124, 0.9393], ["O", 0.7695, 0.5719, 0.7791], ["Hf", 0.3325, 0.4815, 0.9346], ["O", 0.7643, 0.2057, 0.6996], ["O", 0.667, 0.187, 0.9031], ["O", 0.6422, 0.499, 0.7179], ["O", 0.156, 0.8525, 0.8169], ["O", 0.3141, 0.9781, 0.7609], ["O", 0.1843, 0.0408, 0.7135], ["O", 0.1441, 0.8304, 0.9605], ["La", 0.6482, 0.7844, 0.813], ["O", 0.2976, 0.0176, 0.8718], ["O", 0.3467, 0.437, 0.7517], ["O", 0.2356, 0.5539, 0.9096], ["Hf", 0.1272, 0.1459, 0.6805], ["O", 0.9795, 0.3612, 0.7557], ["O", 0.2043, 0.7992, 0.7056], ["O", 0.1019, 0.7587, 0.9061], ["O", 0.4839, 0.3116, 0.7691], ["O", 0.4915, 0.6477, 0.7131], ["La", 0.4241, 0.0739, 0.917], ["O", 0.6385, 0.756, 0.76], ["Hf", 0.9736, 0.3446, 0.6815], ["La", 0.2393, 0.197, 0.864], ["Hf", 0.3705, 0.6683, 0.8716], ["Hf", 0.5466, 0.1537, 0.7685], ["O", 0.0017, 0.9909, 0.9616], ["O", 0.9699, 0.7369, 0.8554], ["O", 0.4985, 0.5087, 0.9606], ["O", 0.6482, 0.8163, 0.9582], ["Hf", 0.8033, 0.2837, 0.9394], ["La", 0.7337, 0.728, 0.6855], ["O", 0.2799, 0.3098, 0.9109], ["O", 0.8437, 0.1802, 0.6525], ["O", 0.6111, 0.5105, 0.9032], ["O", 0.9752, 0.4788, 0.9557], ["Hf", 0.7696, 0.5995, 0.8751], ["O", 0.182, 0.8326, 0.6539], ["O", 0.9455, 0.3423, 0.9052], ["O", 0.329, 0.6447, 0.6558], ["O", 0.118, 0.5976, 0.8676], ["O", 0.8692, 0.6699, 0.655], ["O", 0.0725, 0.6423, 0.7563], ["O", 0.3188, 0.7641, 0.8369], ["O", 0.4949, 0.6639, 0.9141], ["Hf", 0.1802, 0.5337, 0.7507], ["O", 0.671, 0.8627, 0.6542], ["O", 0.9721, 0.5466, 0.8105], ["O", 0.5106, 0.5348, 0.797], ["O", 0.8605, 0.503, 0.896], ["O", 0.1947, 0.4667, 0.7934], ["Hf", 0.867, 0.4569, 0.7715], ["O", 0.7259, 0.2969, 0.7452], ["Hf", 0.3376, 0.9782, 0.6817], ["Hf", 0.8357, 0.1562, 0.7387], ["Hf", 0.3352, 0.2285, 0.734], ["O", 0.928, 0.3069, 0.8444], ["O", 0.9871, 0.9961, 0.6562], ["Hf", 0.9356, 0.73, 0.8109], ["O", 0.3338, 0.6521, 0.9618], ["O", 0.4093, 0.309, 0.8279], ["O", 0.5552, 0.7394, 0.8561], ["O", 0.3072, 0.3178, 0.6997], ["O", 0.1994, 0.1781, 0.7684], ["O", 0.7284, 0.6236, 0.8319], ["O", 0.6283, 0.0314, 0.7547], ["Hf", 0.6798, 0.3472, 0.7013], ["Hf", 0.302, 0.3561, 0.7956], ["O", 0.2695, 0.4781, 0.8511], ["Hf", 0.0192, 0.0439, 0.7911], ["Hf", 0.6645, 0.6525, 0.9339], ["O", 0.8921, 0.8906, 0.8193], ["O", 0.6935, 0.3077, 0.798]]}, "structure_after_r2scan": {"lattice_angstrom": [[9.567, 5.524, 0.0], [-9.567, 5.524, 0.0], [0.0, 0.0, 45.619]], "sites_fractional": [["Ga", 0.0043, 0.5033, 0.6127], ["Ga", 0.1704, 0.8373, 0.6133], ["Ga", 0.9976, 0.9989, 0.6158], ["Ga", 0.1682, 0.336, 0.6151], ["Ga", 0.3334, 0.6674, 0.616], ["Ga", 0.3308, 0.1649, 0.6178], ["Ga", 0.503, 0.5041, 0.6176], ["Ga", 0.6671, 0.8381, 0.6138], ["Ga", 0.5002, 0.0045, 0.6122], ["Ga", 0.6674, 0.3346, 0.6183], ["Ga", 0.8394, 0.6677, 0.6144], ["Ga", 0.8384, 0.1711, 0.6123], ["N", 0.1704, 0.6705, 0.6], ["N", 0.3343, 0.0051, 0.6001], ["N", 0.1666, 0.1677, 0.6022], ["N", 0.3359, 0.5008, 0.6015], ["N", 0.4986, 0.8346, 0.6007], ["N", 0.4991, 0.3338, 0.6036], ["N", 0.6707, 0.6698, 0.6022], ["N", 0.8352, 0.002, 0.6], ["N", 0.6697, 0.1719, 0.6006], ["N", 0.8329, 0.4983, 0.6011], ["N", 0.0025, 0.8364, 0.6006], ["N", 0.0054, 0.3374, 0.5999], ["Ga", 0.1679, 0.6674, 0.5578], ["Ga", 0.3332, 0.0013, 0.5578], ["Ga", 0.167, 0.1668, 0.559], ["Ga", 0.3339, 0.5, 0.5588], ["Ga", 0.4992, 0.8329, 0.558], ["Ga", 0.4996, 0.3332, 0.5598], ["Ga", 0.6668, 0.6665, 0.5588], ["Ga", 0.834, 0.0001, 0.5578], ["Ga", 0.6672, 0.1685, 0.5581], ["Ga", 0.8323, 0.499, 0.5584], ["Ga", 0.0002, 0.834, 0.5581], ["Ga", 0.0015, 0.3341, 0.5575], ["N", 0.0, 0.5, 0.5441], ["N", 0.1667, 0.8333, 0.5441], ["N", 0.0, 0.0, 0.5441], ["N", 0.1667, 0.3333, 0.5441], ["N", 0.3333, 0.6667, 0.5441], ["N", 0.3333, 0.1667, 0.5441], ["N", 0.5, 0.5, 0.5441], ["N", 0.6667, 0.8333, 0.5441], ["N", 0.5, 0.0, 0.5441], ["N", 0.6667, 0.3333, 0.5441], ["N", 0.8333, 0.6667, 0.5441], ["N", 0.8333, 0.1667, 0.5441], ["Ga", 0.0, 0.5, 0.5012], ["Ga", 0.1667, 0.8333, 0.5012], ["Ga", 0.0, 0.0, 0.5012], ["Ga", 0.1667, 0.3333, 0.5012], ["Ga", 0.3333, 0.6667, 0.5012], ["Ga", 0.3333, 0.1667, 0.5012], ["Ga", 0.5, 0.5, 0.5012], ["Ga", 0.6667, 0.8333, 0.5012], ["Ga", 0.5, 0.0, 0.5012], ["Ga", 0.6667, 0.3333, 0.5012], ["Ga", 0.8333, 0.6667, 0.5012], ["Ga", 0.8333, 0.1667, 0.5012], ["N", 0.1667, 0.6667, 0.4871], ["N", 0.3333, 1.0, 0.4871], ["N", 0.1667, 0.1667, 0.4871], ["N", 0.3333, 0.5, 0.4871], ["N", 0.5, 0.8333, 0.4871], ["N", 0.5, 0.3333, 0.4871], ["N", 0.6667, 0.6667, 0.4871], ["N", 0.8333, 1.0, 0.4871], ["N", 0.6667, 0.1667, 0.4871], ["N", 0.8333, 0.5, 0.4871], ["N", 0.0, 0.8333, 0.4871], ["N", 1.0, 0.3333, 0.4871], ["Ga", 0.1667, 0.6667, 0.4442], ["Ga", 0.3333, 1.0, 0.4442], ["Ga", 0.1667, 0.1667, 0.4442], ["Ga", 0.3333, 0.5, 0.4442], ["Ga", 0.5, 0.8333, 0.4442], ["Ga", 0.5, 0.3333, 0.4442], ["Ga", 0.6667, 0.6667, 0.4442], ["Ga", 0.8333, 1.0, 0.4442], ["Ga", 0.6667, 0.1667, 0.4442], ["Ga", 0.8333, 0.5, 0.4442], ["Ga", 0.0, 0.8333, 0.4442], ["Ga", 1.0, 0.3333, 0.4442], ["N", 0.0, 0.5, 0.4302], ["N", 0.1667, 0.8333, 0.4302], ["N", 0.0, 0.0, 0.4302], ["N", 0.1667, 0.3333, 0.4302], ["N", 0.3333, 0.6667, 0.4302], ["N", 0.3333, 0.1667, 0.4302], ["N", 0.5, 0.5, 0.4302], ["N", 0.6667, 0.8333, 0.4302], ["N", 0.5, 0.0, 0.4302], ["N", 0.6667, 0.3333, 0.4302], ["N", 0.8333, 0.6667, 0.4302], ["N", 0.8333, 0.1667, 0.4302], ["Ga", 0.0, 0.5, 0.3873], ["Ga", 0.1667, 0.8333, 0.3873], ["Ga", 0.0, 0.0, 0.3873], ["Ga", 0.1667, 0.3333, 0.3873], ["Ga", 0.3333, 0.6667, 0.3873], ["Ga", 0.3333, 0.1667, 0.3873], ["Ga", 0.5, 0.5, 0.3873], ["Ga", 0.6667, 0.8333, 0.3873], ["Ga", 0.5, 0.0, 0.3873], ["Ga", 0.6667, 0.3333, 0.3873], ["Ga", 0.8333, 0.6667, 0.3873], ["Ga", 0.8333, 0.1667, 0.3873], ["N", 0.1667, 0.6667, 0.3733], ["N", 0.3333, 1.0, 0.3733], ["N", 0.1667, 0.1667, 0.3733], ["N", 0.3333, 0.5, 0.3733], ["N", 0.5, 0.8333, 0.3733], ["N", 0.5, 0.3333, 0.3733], ["N", 0.6667, 0.6667, 0.3733], ["N", 0.8333, 1.0, 0.3733], ["N", 0.6667, 0.1667, 0.3733], ["N", 0.8333, 0.5, 0.3733], ["N", 0.0, 0.8333, 0.3733], ["N", 1.0, 0.3333, 0.3733], ["H", 0.3333, 1.0, 0.3509], ["H", 0.1667, 0.1667, 0.3509], ["H", 0.3333, 0.5, 0.3509], ["H", 0.5, 0.8333, 0.3509], ["H", 0.6667, 0.6667, 0.3509], ["H", 0.6667, 0.1667, 0.3509], ["H", 0.8333, 0.5, 0.3509], ["H", 0.0, 0.8333, 0.3509], ["H", 1.0, 0.3333, 0.3509], ["Ga", 0.9963, 0.498, 0.9965], ["Ga", 0.1656, 0.8334, 0.9993], ["Ga", 0.9955, 0.9936, 0.0017], ["Ga", 0.1648, 0.3342, 0.0024], ["Ga", 0.3306, 0.6632, 0.0017], ["Ga", 0.3342, 0.1642, 0.0006], ["Ga", 0.4993, 0.4984, 0.0009], ["Ga", 0.6662, 0.8311, 0.9992], ["Ga", 0.4994, 0.9993, 0.9996], ["Ga", 0.6639, 0.3306, 0.9998], ["Ga", 0.8342, 0.6663, 0.0], ["Ga", 0.8307, 0.1614, 0.0011], ["N", 0.1622, 0.6629, 0.0128], ["N", 0.3333, 0.9981, 0.014], ["N", 0.1651, 0.1646, 0.014], ["N", 0.3332, 0.4987, 0.0151], ["N", 0.4995, 0.8318, 0.0137], ["N", 0.4985, 0.3318, 0.0141], ["N", 0.6666, 0.6657, 0.0139], ["N", 0.8303, 0.9952, 0.0145], ["N", 0.6642, 0.1636, 0.0145], ["N", 0.833, 0.4988, 0.0131], ["N", 0.9992, 0.8305, 0.015], ["N", 0.9973, 0.3339, 0.0136], ["Ga", 0.1649, 0.6657, 0.0562], ["Ga", 0.3335, 0.9994, 0.0568], ["Ga", 0.1667, 0.1662, 0.057], ["Ga", 0.3339, 0.5001, 0.0575], ["Ga", 0.5006, 0.8338, 0.0567], ["Ga", 0.5002, 0.3332, 0.0569], ["Ga", 0.6672, 0.6671, 0.0567], ["Ga", 0.8325, 0.9991, 0.0571], ["Ga", 0.6658, 0.1661, 0.0569], ["Ga", 0.8339, 0.5, 0.0561], ["Ga", 0.9999, 0.8326, 0.0572], ["Ga", 0.9993, 0.3343, 0.0566], ["N", 0.0, 0.5, 0.071], ["N", 0.1667, 0.8333, 0.071], ["N", 0.0, 0.0, 0.071], ["N", 0.1667, 0.3333, 0.071], ["N", 0.3333, 0.6667, 0.071], ["N", 0.3333, 0.1667, 0.071], ["N", 0.5, 0.5, 0.071], ["N", 0.6667, 0.8333, 0.071], ["N", 0.5, 0.0, 0.071], ["N", 0.6667, 0.3333, 0.071], ["N", 0.8333, 0.6667, 0.071], ["N", 0.8333, 0.1667, 0.071], ["Ga", 0.0, 0.5, 0.1139], ["Ga", 0.1667, 0.8333, 0.1139], ["Ga", 0.0, 0.0, 0.1139], ["Ga", 0.1667, 0.3333, 0.1139], ["Ga", 0.3333, 0.6667, 0.1139], ["Ga", 0.3333, 0.1667, 0.1139], ["Ga", 0.5, 0.5, 0.1139], ["Ga", 0.6667, 0.8333, 0.1139], ["Ga", 0.5, 0.0, 0.1139], ["Ga", 0.6667, 0.3333, 0.1139], ["Ga", 0.8333, 0.6667, 0.1139], ["Ga", 0.8333, 0.1667, 0.1139], ["N", 0.1667, 0.6667, 0.1279], ["N", 0.3333, 1.0, 0.1279], ["N", 0.1667, 0.1667, 0.1279], ["N", 0.3333, 0.5, 0.1279], ["N", 0.5, 0.8333, 0.1279], ["N", 0.5, 0.3333, 0.1279], ["N", 0.6667, 0.6667, 0.1279], ["N", 0.8333, 1.0, 0.1279], ["N", 0.6667, 0.1667, 0.1279], ["N", 0.8333, 0.5, 0.1279], ["N", 0.0, 0.8333, 0.1279], ["N", 1.0, 0.3333, 0.1279], ["Ga", 0.1667, 0.6667, 0.1708], ["Ga", 0.3333, 1.0, 0.1708], ["Ga", 0.1667, 0.1667, 0.1708], ["Ga", 0.3333, 0.5, 0.1708], ["Ga", 0.5, 0.8333, 0.1708], ["Ga", 0.5, 0.3333, 0.1708], ["Ga", 0.6667, 0.6667, 0.1708], ["Ga", 0.8333, 1.0, 0.1708], ["Ga", 0.6667, 0.1667, 0.1708], ["Ga", 0.8333, 0.5, 0.1708], ["Ga", 0.0, 0.8333, 0.1708], ["Ga", 1.0, 0.3333, 0.1708], ["N", 0.0, 0.5, 0.1848], ["N", 0.1667, 0.8333, 0.1848], ["N", 0.0, 0.0, 0.1848], ["N", 0.1667, 0.3333, 0.1848], ["N", 0.3333, 0.6667, 0.1848], ["N", 0.3333, 0.1667, 0.1848], ["N", 0.5, 0.5, 0.1848], ["N", 0.6667, 0.8333, 0.1848], ["N", 0.5, 0.0, 0.1848], ["N", 0.6667, 0.3333, 0.1848], ["N", 0.8333, 0.6667, 0.1848], ["N", 0.8333, 0.1667, 0.1848], ["Ga", 0.0, 0.5, 0.2277], ["Ga", 0.1667, 0.8333, 0.2277], ["Ga", 0.0, 0.0, 0.2277], ["Ga", 0.1667, 0.3333, 0.2277], ["Ga", 0.3333, 0.6667, 0.2277], ["Ga", 0.3333, 0.1667, 0.2277], ["Ga", 0.5, 0.5, 0.2277], ["Ga", 0.6667, 0.8333, 0.2277], ["Ga", 0.5, 0.0, 0.2277], ["Ga", 0.6667, 0.3333, 0.2277], ["Ga", 0.8333, 0.6667, 0.2277], ["Ga", 0.8333, 0.1667, 0.2277], ["N", 0.1667, 0.6667, 0.2418], ["N", 0.3333, 1.0, 0.2418], ["N", 0.1667, 0.1667, 0.2418], ["N", 0.3333, 0.5, 0.2418], ["N", 0.5, 0.8333, 0.2418], ["N", 0.5, 0.3333, 0.2418], ["N", 0.6667, 0.6667, 0.2418], ["N", 0.8333, 1.0, 0.2418], ["N", 0.6667, 0.1667, 0.2418], ["N", 0.8333, 0.5, 0.2418], ["N", 0.0, 0.8333, 0.2418], ["N", 1.0, 0.3333, 0.2418], ["H", 0.3333, 1.0, 0.2641], ["H", 0.1667, 0.1667, 0.2641], ["H", 0.3333, 0.5, 0.2641], ["H", 0.5, 0.8333, 0.2641], ["H", 0.6667, 0.6667, 0.2641], ["H", 0.6667, 0.1667, 0.2641], ["H", 0.8333, 0.5, 0.2641], ["H", 0.0, 0.8333, 0.2641], ["H", 1.0, 0.3333, 0.2641], ["O", 0.4875, 0.9772, 0.9587], ["O", 0.8329, 0.7645, 0.9056], ["O", 0.4818, 0.9265, 0.7012], ["Hf", 0.081, 0.4669, 0.8321], ["Hf", 0.5447, 0.5543, 0.7498], ["Hf", 0.0551, 0.5506, 0.9117], ["O", 0.0143, 0.8781, 0.7728], ["O", 0.4753, 0.1756, 0.713], ["Hf", 0.5366, 0.844, 0.7343], ["O", 0.8995, 0.4797, 0.7005], ["O", 0.1247, 0.2055, 0.8221], ["O", 0.4016, 0.843, 0.9012], ["Hf", 0.1037, 0.8411, 0.7378], ["Hf", 0.1773, 0.8134, 0.8606], ["O", 0.3582, 0.7489, 0.7631], ["O", 0.946, 0.7555, 0.71], ["O", 0.6653, 0.3422, 0.6584], ["Hf", 0.6098, 0.431, 0.813], ["O", 0.2944, 0.1263, 0.6583], ["O", 0.3224, 0.1567, 0.9597], ["O", 0.4988, 0.0296, 0.8035], ["O", 0.1285, 0.0246, 0.911], ["O", 0.6628, 0.316, 0.9603], ["O", 0.7282, 0.9511, 0.7112], ["Hf", 0.7823, 0.3159, 0.8726], ["O", 0.0231, 0.5109, 0.6529], ["O", 0.6756, 0.398, 0.8532], ["Hf", 0.1637, 0.1604, 0.9426], ["Hf", 0.668, 0.0246, 0.6752], ["Hf", 0.3247, 0.8675, 0.7949], ["O", 0.5085, 0.531, 0.6578], ["O", 0.1607, 0.3317, 0.6575], ["O", 0.8822, 0.0757, 0.7718], ["O", 0.1665, 0.4927, 0.7066], ["O", 0.1808, 0.3396, 0.9616], ["O", 0.8265, 0.1529, 0.9613], ["Hf", 0.0106, 0.8369, 0.9328], ["Hf", 0.0241, 0.6726, 0.6787], ["Hf", 0.3455, 0.5163, 0.6813], ["O", 0.5017, 0.0244, 0.6526], ["O", 0.9947, 0.1943, 0.7064], ["O", 0.837, 0.6861, 0.9595], ["Hf", 0.4801, 0.8116, 0.9385], ["O", 0.7795, 0.5837, 0.779], ["Hf", 0.3338, 0.4814, 0.934], ["O", 0.7645, 0.2111, 0.6996], ["O", 0.6536, 0.1862, 0.9041], ["O", 0.6427, 0.5091, 0.7165], ["O", 0.1573, 0.8572, 0.8164], ["O", 0.3223, 0.0007, 0.7611], ["O", 0.1772, 0.0356, 0.713], ["O", 0.1531, 0.8392, 0.9599], ["La", 0.6501, 0.7921, 0.8122], ["O", 0.2978, 0.0172, 0.8709], ["O", 0.333, 0.4662, 0.754], ["O", 0.2316, 0.5441, 0.9079], ["Hf", 0.1298, 0.1499, 0.6807], ["O", 0.9778, 0.3662, 0.7528], ["O", 0.2054, 0.8023, 0.7056], ["O", 0.1006, 0.7553, 0.9057], ["O", 0.4877, 0.3251, 0.7654], ["O", 0.4889, 0.6514, 0.7125], ["La", 0.4044, 0.0577, 0.918], ["O", 0.6345, 0.7572, 0.7593], ["Hf", 0.973, 0.3506, 0.6822], ["La", 0.2449, 0.2009, 0.8631], ["Hf", 0.3667, 0.6654, 0.8699], ["Hf", 0.5504, 0.1611, 0.7685], ["O", 0.0008, 0.9913, 0.961], ["O", 0.9706, 0.7394, 0.8545], ["O", 0.5001, 0.5082, 0.9603], ["O", 0.6506, 0.8164, 0.958], ["Hf", 0.7967, 0.2814, 0.9393], ["La", 0.7354, 0.7338, 0.6859], ["O", 0.2786, 0.3078, 0.9105], ["O", 0.8463, 0.1846, 0.6524], ["O", 0.6153, 0.513, 0.9029], ["O", 0.9751, 0.4783, 0.9547], ["Hf", 0.7712, 0.6053, 0.8741], ["O", 0.1834, 0.8362, 0.6536], ["O", 0.9338, 0.3379, 0.9042], ["O", 0.3297, 0.6455, 0.6554], ["O", 0.1232, 0.5998, 0.8665], ["O", 0.8704, 0.6746, 0.6547], ["O", 0.0692, 0.6481, 0.7561], ["O", 0.3251, 0.7747, 0.8365], ["O", 0.495, 0.6616, 0.9137], ["Hf", 0.1825, 0.5354, 0.75], ["O", 0.6729, 0.868, 0.6539], ["O", 0.9712, 0.5488, 0.8103], ["O", 0.5091, 0.5399, 0.796], ["O", 0.8631, 0.5061, 0.8929], ["O", 0.173, 0.467, 0.7934], ["Hf", 0.8676, 0.4641, 0.7706], ["O", 0.7232, 0.3066, 0.7445], ["Hf", 0.3413, 0.9827, 0.6821], ["Hf", 0.8382, 0.1605, 0.7382], ["Hf", 0.3286, 0.2104, 0.735], ["O", 0.9087, 0.302, 0.8439], ["O", 0.9904, 0.0009, 0.6562], ["Hf", 0.9366, 0.737, 0.8099], ["O", 0.3351, 0.652, 0.9609], ["O", 0.4075, 0.3128, 0.8261], ["O", 0.5515, 0.7336, 0.8551], ["O", 0.307, 0.3185, 0.7036], ["O", 0.2024, 0.1966, 0.7696], ["O", 0.729, 0.6308, 0.8311], ["O", 0.6298, 0.0394, 0.7537], ["Hf", 0.6771, 0.353, 0.7009], ["Hf", 0.2958, 0.3741, 0.7975], ["O", 0.2696, 0.4789, 0.8468], ["Hf", 0.0223, 0.0537, 0.7912], ["Hf", 0.6672, 0.6526, 0.9337], ["O", 0.894, 0.8971, 0.8187], ["O", 0.6924, 0.3157, 0.7973]]}, "definitions": "The barrier for holes is the channel's valence edge less the insulator's, and that for electrons is the insulator's conduction edge less the channel's. By our own rule, the glass's valence edge passes over one filled level for every 20 anions, which in oxides usually puts it 0.2 to 0.7 eV under the highest, and with nitrogen can put it further. Its conduction edge passes over up to as many empty levels that are spread over fewer than ten atoms.", "run_times": ["r²SCAN and HSE06 on the channel's crystal (4 atoms): 11 s on 16 vCPUs (Intel Xeon).", "melt, quench and vibrations of the glass with PET-MAD, 6 runs (106 atoms): 1,339 to 1,938 s each on 4 vCPUs (AMD EPYC).", "r²SCAN relaxation of the glass in the DFT code, 6 runs (106 atoms): 173 to 441 s each on 16 vCPUs (AMD EPYC, Intel Xeon).", "levels of the glass in the DFT code, once with HSE06 and twice with dielectric-dependent PBE0, 6 runs (106 atoms): 516 to 2,639 s each on 16 vCPUs (AMD EPYC, Intel Xeon).", "melt and quench of the insulator on the channel with PET-MAD, 10 runs (283 atoms): 720 to 1,614 s each on 16 vCPUs (AMD EPYC, Intel Xeon).", "r²SCAN relaxation of the stack in the DFT code, 10 runs (373 atoms): 406 to 977 s each on 16 vCPUs (AMD EPYC, Intel Xeon)."]}